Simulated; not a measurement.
{"formula": "Y2Ir3Si5", "space_group": "Ibam", "property": "orbital make-up of the electronic states", "method": {"name": "r²SCAN, with Löwdin's projections of the states", "program": "our DFT code", "known_error": "In our tests on 61 crystals, our DFT code and VASP agreed within 0.05 eV on a centre and 1 point on a share nine times in ten, but another choice of orbitals often changes a share by 10 to 60% of itself, and typically moves a centre by 0.1 eV, or by 0.3 for an early metal's d and 0.7 for a metal's p."}, "notes": ["Our DFT code projects the states on free atoms' orbitals, made orthogonal by Löwdin's method, and our own script averages over energy, so counts and shares are approximate.", "A shell's centre is the mean energy of the middle 80% of its filled states, over all its element's atoms, and its marks are the means around their 10% and 90% points. Its count includes its share of the bonds, so a formally empty shell has one too.", "Energies are from the Fermi level, and states are counted down to −12 eV, or −17 for Y 4d and Si 3p. A shell may have gaps between its marks, so its centre is a mean and needn't be a level. Weight in a distant band can pull a mark far out, and the centre too.", "Densities of states are of both spins, and are converged to about 5%, except beside narrow peaks and in dips. Those at the Fermi level are averaged over about 0.1 eV, so beside a steep edge they take in its tail.", "The rest of the states lies in shells that aren't named, such as most elements' outer s, or in no orbital, as between the atoms. Most metals' empty p shells aren't projected on, so their neighbours' counts and shares take in part of that weight.", "The d shell of Y is wide enough to take in part of the neighbours' states, so its weight in the filled states and at the Fermi level can be too high.", "These states are calculated without spin–orbit coupling, which would split Ir 5d."], "structure": {"cell": {"a": 9.944, "b": 11.412, "c": 5.817}, "sites": [["Y", "8j", 0.2293, 0.3694, 0], ["Ir", "4a", 0, 0, 0.25], ["Ir", "8j", 0.1146, 0.6394, 0], ["Si", "4b", 0.5, 0, 0.25], ["Si", "8g", 0, 0.2268, 0.25], ["Si", "8j", 0.1547, 0.106, 0]], "relaxed_in": "r²SCAN", "starting_structure": "a calculated one from the Materials Project"}, "values": {"filled_shells": {"Y 4d": {"electrons_per_atom": 2.2, "centre_eV": -3.05, "lower_mark_eV": -8.4, "upper_mark_eV": -0.5}, "Ir 5d": {"electrons_per_atom": 8.1, "centre_eV": -3.73, "lower_mark_eV": -6.2, "upper_mark_eV": -1.6}, "Si 3p": {"electrons_per_atom": 2.8, "centre_eV": -4.33, "lower_mark_eV": -8.3, "upper_mark_eV": -1.0}}, "states_at_the_fermi_level_per_eV_per_atom": 0.33, "mean_states_per_eV_per_atom_in_ranges_from_the_fermi_level": {"−1.5 to 0 eV": 0.43, "−0.3 to 0 eV": 0.37, "0 to 0.3 eV": 0.32, "0 to 1.5 eV": 0.26}, "shares_at_the_fermi_level_percent": {"Si 3p": 34, "Ir 5d": 27, "Y 4d": 25, "the rest": 14}, "states_at_the_fermi_level_per_eV_per_atom_of_its_element": {"Y 4d": 0.41, "Ir 5d": 0.3, "Si 3p": 0.22}}, "ground_state": {"method": "r²SCAN", "program": "our DFT code", "energy_above_hull_meV_per_atom": 0, "magnetic_order": "none"}, "notes_on_the_results": {"notes": ["Within 1.5 eV of the Fermi level the density of states, per eV and atom and averaged over about 0.1 eV, is highest (0.51) at −1.25 eV. Within 1.5 eV of the Fermi level it is lowest (0.21) at +1.45 eV."]}, "run_times": {"this_property": ["Our DFT code, r²SCAN single point with density of states (20 atoms, 7×7×7 k-mesh, 13×13×13 k-mesh for the density of states): 65 s on 16 vCPUs (AMD EPYC)."]}}